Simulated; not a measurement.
{"formula": "Y3In2Al2", "space_group": "C2/m", "property": "electric field gradients and quadrupole couplings", "method": {"name": "r²SCAN", "program": "dft", "known_error": "In our tests on 74 crystals, 83 quadrupole couplings of various elements lay typically 10% from the measured ones, and within 25% four times in five, though small ones can be far off."}, "notes": ["The gradients are for atoms at rest. Vzz is the tensor's principal value of largest size. A coupling is the size of eQVzz/h, for the isotope's tabulated quadrupole moment Q (Stone, IAEA, INDC(NDS)-0833, 2021). A site's number counts its element's sites in the structure's order.", "Spin–orbit coupling is left out, which can move the gradients at and beside In. In our tests it moved some heavy elements' by next to nothing, and Bi's in Bi₂Se₃ by over half."], "caution": "Some of these results are doubtful; see the notes after them.", "structure": {"cell": {"a": 10.956, "b": 4.611, "c": 7.199, "beta": 105.34}, "sites": [["Y", "2a", 0, 0, 0], ["Y", "4i", 0.1636, 0, 0.6198], ["In", "4i", 0.4556, 0, 0.6868], ["Al", "4i", 0.3074, 0, 0.0561]], "relaxed_in": "r²SCAN", "starting_structure": "a calculated one from the Alexandria database"}, "values": {"sites": {"Y1": {"Vzz_1e21_V_per_m2": -4.34, "asymmetry": 0.76}, "Y2": {"Vzz_1e21_V_per_m2": -2.44, "asymmetry": 0.05}, "In": {"Vzz_1e21_V_per_m2": 12.8, "asymmetry": 0.51, "isotope": "115In", "quadrupole_coupling_size_MHz": 239, "highest_NQR_line_MHz": 39.0}, "Al": {"Vzz_1e21_V_per_m2": 1.63, "asymmetry": 0.09, "Vzz_axis": "at 86° to its shortest bond (to Al)", "isotope": "27Al", "quadrupole_coupling_size_MHz": 5.78, "highest_NQR_line_MHz": 1.73}}}, "ground_state": {"method": "r²SCAN", "program": "dft", "energy_above_hull_meV_per_atom": 76, "magnetic_order": "none", "kind_of_order_is_decided_in_this_method": false}, "notes_on_the_results": {"notes": ["By Löwdin's projections, Al's p orbital along the axis of Vzz holds 0.76 electrons, and the two across it 0.79 each on average. These counts move charge from anions to cations, so they compare only between sites with like neighbours, and to about 0.03 electron. In our tests an imbalance of under 0.2 electron followed the gradient poorly.", "At Y1, Y2 and In, a coarser mesh of k-points may change the gradient by up to a quarter, or by 0.04 × 10²¹ V/m² where it is small.", "The remaining notes are on the crystal's structure and ground state.", "The magnetic order is undecided, since the lowest states are too close to rank with confidence."]}, "run_times": {"this_property": ["r²SCAN single point with electric field gradients, 2 runs (7 atoms): 12 s (1,296 k-points) and 17 s (2,304 k-points) on 16 vCPUs (AMD EPYC).", "r²SCAN single point (7 atoms, 576 k-points): 10 s on 16 vCPUs (Intel Xeon).", "Together these used 10 vCPU-minutes."]}}